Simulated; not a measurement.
{"formula": "AcNpTiO6", "space_group": "P312", "property": "Bader charges", "method": {"name": "r²SCAN+U (U = 1 eV on Np and 1.4 eV on Ti), with Bader's analysis of the density", "program": "our DFT code", "known_error": "In our tests on over 100 crystals, our DFT code's and VASP's mean charges of an element differed by 0.01 e in the median, and by about 0.3 e at most, in perchlorates, where our DFT code's match a calculation with all the electrons."}, "notes": ["A Bader charge is not an oxidation state: in a salt it's usually smaller, and in an alloy it also counts how the atoms share the space.", "Our own script averages the atoms' charges, and gives any maximum of the density on a bond between two like atoms of a non-metal or metalloid to those atoms.", "The values leave out spin–orbit coupling.", "The remaining notes are on the crystal's structure and ground state.", "The ground state's moments on neptunium are the spins alone, without the orbital moments that spin–orbit coupling brings. The real moments on neptunium, and their order, may be quite different, or they may vanish.", "With spin–orbit coupling a gap in r²SCAN+U is usually too narrow, so it needn't be nearer the real one than the gap without.", "r²SCAN+U can choose the wrong magnetic order, or give one to a crystal that really has none."], "caution": "The crystal's structure or ground state is in some doubt; see the notes after the results.", "values": {"mean_charges_e": {"Ac": 2.41, "Np": 2.67, "Ti": 2.37, "O": -1.24}, "mean_basin_volumes_Å3": {"Ac": 23.0, "Np": 15.2, "Ti": 6.9, "O": 15.4}}, "structure": {"cell": {"a": 5.484, "c": 5.277}, "sites": [["Ac", "1a", 0, 0, 0], ["Np", "1d", "1/3", "2/3", 0.5], ["Ti", "1f", "2/3", "1/3", 0.5], ["O", "6l", 0.3823, 0.0207, 0.2904]], "relaxed_in": "r²SCAN+U (U = 1 eV on Np and 1.4 eV on Ti)", "starting_structure": "a calculated one from the Alexandria database"}, "ground_state": {"method": "r²SCAN+U", "program": "our DFT code", "energy_above_hull_meV_per_atom": 69, "magnetic_order": "ferromagnetic", "kind_of_order_is_decided_in_this_method": false}, "notes_on_the_results": {"notes": ["The remaining notes are on the crystal's structure and ground state.", "The magnetic order is undecided, since the lowest states are too close to rank with confidence.", "The gap depends on the order: in r²SCAN+U and on the same k-points, another state, with opposed spins and no net moment, has a gap that is 0.10 eV wider."]}, "run_times": {"this_property": ["Our DFT code, r²SCAN+U single point with Bader charges (9 atoms, 392 k-points, spin-polarised): 58 s on 4 vCPUs (Intel Xeon)."]}}